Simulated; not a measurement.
{"material": "amorphous Ge₆Se₇₄Te₂₀", "nominal_atomic_percent": {"Ge": 6.0, "Se": 74.0, "Te": 20.0}, "how_its_cells_were_made": "A learned potential (a NEP) cooled 6 melts of about 100 atoms (starting temperature 1200 K) at 0.7 K/ps, under 0.3 GPa, and another, PET-MAD, annealed them. VASP, in r²SCAN+rVV10 without spin, then relaxed each glass's atoms and volume at 0 K. The melts were cooled under a load, which was chosen to bring six trial glasses near their measured densities. So fast a quench leaves more disorder than a real glass has, and the composition may really crystallise or unmix.", "cells": 6, "density": {"method": "The volume that VASP's r²SCAN+rVV10 gave after the learned potential's quench.", "known_error": "It was about 4% under the measured density in 32 chalcogenide glasses and films.", "g_per_cm3": 4.63}, "thermal_conductivity": {"method": "Calculated by the harmonic theory of Allen and Feldman, in r²SCAN+rVV10 without spin, by our plane-wave PAW DFT code. That relaxed each cell's atoms again at its volume, to 0.003 eV/Å, and found its force constants by perturbation theory, at 300 eV and Γ. They were interpolated to 4×4×4 wavevectors, with the long-ranged forces of the Born charges. Those forces are left out in cells 2, 3, 4 and 6, where the filled and empty levels at that k-point, which may be a defect's, lie within 0.5 eV, and the levels there are smeared by 0.05 eV. A mode's diffusivity sums its couplings to the others by the heat flux, and we gave that sum's delta function a Gaussian's standard deviation of 0.31 to 0.33 meV, which is four spacings of the lower half of the modes. The modes have Bose–Einstein statistics, and the structure is frozen at every temperature. Anharmonicity, the long free paths of sound waves, any electrons' heat and a film's interfaces are left out.", "known_error": "It usually reads low, and it failed its check on changes. For about 35 chalcogenide glasses and films at room temperature, it gave a median of about 0.75 of the measured value, and 0.6 to 1.15 for eight in ten. Most bulk selenides read about 0.7, as did Ge₂Sb₂Te₅, the best-measured film, while one laboratory's films and two Te-rich glasses mostly read high. It followed the changes among bulk Ge–Ga–Se glasses, but among like tellurides it did worse than assuming none. Other temperatures are unchecked, and many such glasses soften or crystallise below 600 K.", "numerical_tests": "In tests on about ten chalcogenide cells, another k-point moved the value at 300 K by up to 4%, and the recommended 500 eV by about 1% at most. Leaving out the Born charges' forces lowered it by 2 to 6%. VASP's force constants, with our own sum, gave 7% more in one cell. Twice the atoms moved GeSe₂'s by −1 ± 3%.", "cautions": ["Some of these results are doubtful; see the notes after them."], "at_300_k_w_per_m_k": 0.138, "its_standard_error_over_the_cells": 0.003, "by_cell_at_300_k_w_per_m_k": {"1": 0.138, "2": 0.145, "3": 0.142, "4": 0.136, "5": 0.124, "6": 0.14}, "thermal_diffusivity_at_300_k_mm2_per_s": 0.11, "by_temperature_w_per_m_k": {"100 K": 0.129, "150 K": 0.134, "200 K": 0.136, "250 K": 0.137, "300 K": 0.138, "400 K": 0.138, "500 K": 0.138, "600 K": 0.138}, "notes_on_the_results": {"cautions": ["In cells 1, 2, 3, 4 and 6, some interpolated modes away from Γ are imaginary, and are left out."]}}, "minimum_thermal_conductivity": {"method": "Cahill and Pohl's formula, for comparison, with the speeds of sound from Voigt's averages of VASP's r²SCAN+rVV10 elastic constants. For those a learned potential proposed how the ions follow a strain.", "known_error": "It reads high. For about 35 chalcogenides, the value at 300 K was a median 1.3 times the measured one, and 1.1 to 2.1 for eight in ten. Such cells' Young's moduli average about 14% under the measured ones, so the speeds are probably a little low.", "longitudinal_and_transverse_speeds_km_per_s": [2.09, 1.1], "at_300_k_w_per_m_k": 0.24, "at_high_temperature_w_per_m_k": 0.24}, "thermodynamics": {"method": "Our harmonic sums over the same r²SCAN+rVV10 modes of our DFT code, at constant volume.", "known_error": "They weren't checked against measurements. They leave out anharmonicity, expansion, the glass transition and the configurational entropy.", "heat_capacity_j_per_g_k": {"100 K": 0.211, "150 K": 0.243, "200 K": 0.258, "250 K": 0.266, "300 K": 0.271, "400 K": 0.276, "500 K": 0.278, "600 K": 0.279}, "vibrational_entropy_at_300_k_j_per_k_and_mole_of_atoms": 45.4, "zero_point_energy_mev_per_atom": 23.0}, "vibrations": {"method": "Our sums over the same harmonic r²SCAN+rVV10 modes and Allen–Feldman diffusivities of our DFT code, with the cells pooled. A participation ratio is 1 where all atoms share a mode's energy equally.", "known_error": "They weren't checked against measurements. In four cells of various glasses, VASP's wavenumbers agreed within about 5 cm⁻¹ (root mean square). So small a cell describes the lowest band poorly, and overstates a localised mode's participation ratio.", "columns": ["per cent of the modes", "their mean diffusivity in mm²/s", "per cent of the conductivity at 300 K", "their mean participation ratio at Γ", "per cent of the infrared intensity at Γ, by the Born charges of cells 1 and 5"], "by_wavenumber_per_cm": {"0 to 20": [3.9, 0.415, 15.5, 0.39, 0.4], "20 to 40": [11.8, 0.253, 28.3, 0.48, 2.5], "40 to 60": [12.9, 0.185, 22.5, 0.48, 3.9], "60 to 80": [12.1, 0.132, 15.1, 0.44, 5.8], "80 to 100": [10.5, 0.093, 9.1, 0.37, 5.3], "100 to 120": [9.2, 0.056, 4.7, 0.3, 10.2], "120 to 140": [4.7, 0.028, 1.2, 0.16, 6.7], "140 to 160": [1.9, 0.014, 0.2, 0.06, 3.6], "160 to 180": [2.7, 0.027, 0.7, 0.05, 7.2], "180 to 200": [5.7, 0.018, 0.9, 0.09, 7.9], "200 to 220": [4.9, 0.012, 0.5, 0.08, 8.1], "220 to 240": [5.3, 0.008, 0.4, 0.07, 5.7], "240 to 260": [6.0, 0.009, 0.5, 0.08, 7.1], "260 to 280": [5.6, 0.008, 0.4, 0.07, 15.4], "280 to 300": [2.0, 0.003, 0.1, 0.05, 6.8], "300 to 320": [0.8, 0.003, 0.0, 0.04, 3.3]}}, "run_times": ["r²SCAN+rVV10 relaxation, perturbation theory with a field and Allen–Feldman sums in our DFT code, 2 runs (100 atoms): 1,075 to 1,205 s each on 16 vCPUs (AMD EPYC).", "r²SCAN+rVV10 relaxation, perturbation theory and Allen–Feldman sums in our DFT code, 4 runs (100 atoms): 1,028 to 2,782 s each on 16 vCPUs (AMD EPYC)."]}